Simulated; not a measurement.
{"formula": "PdPtCuIn", "space_group": "I-4m2", "property": "plasma frequency and Fermi velocity", "method": {"name": "r²SCAN", "program": "The DFT code and BoltzTraP2 26.3.1", "known_error": "In our tests on 28 metals, its plasma frequencies missed the measured ones by 13% in the median and were mostly too high, most of all in the magnets Fe and FeSn, at 1.7 and 2.6 times the measured."}, "notes": ["BoltzTraP2 interpolated the bands from 301 irreducible k-points. The sums over the Fermi surface are at 300 K, without spin–orbit coupling. The plasma frequency is Drude's, unscreened. All electrons are taken to have one mean free path λ, which isn't calculated. Correlations that make electrons heavier are left out."], "values": {"plasma_frequency_eV": 6.87, "rms_fermi_velocity_1e5_m_per_s": 11.0, "resistivity_times_mean_free_path_1e-16_ohm_m2": 11.5, "lowest_plasma_frequency_eV": 5.92, "highest_plasma_frequency_eV": 8.46, "resistivity_times_mean_free_path_along_best_axis_1e-16_ohm_m2": 7.62, "resistivity_times_mean_free_path_along_worst_axis_1e-16_ohm_m2": 15.4}, "structure": {"cell": {"a": 4.099, "c": 7.293}, "sites": [["Pd", "2a", 0, 0, 0], ["Pt", "2b", 0, 0, 0.5], ["Cu", "2c", 0, 0.5, 0.25], ["In", "2d", 0, 0.5, 0.75]], "relaxed_in": "r²SCAN", "starting_structure": "a calculated one from the Open Quantum Materials Database"}, "ground_state": {"method": "r²SCAN", "program": "dft", "energy_above_hull_meV_per_atom": 0, "magnetic_order": "none"}, "notes_on_the_results": {"notes": ["The plasma frequency is 5.92 eV in the ab plane and 8.46 along c, with a root mean square of 6.87. On their own k-mesh, these sums have 0.23 states per eV and atom at the Fermi level.", "The resistivity times λ is 15.4 × 10⁻¹⁶ Ω m² in the ab plane and 7.62 along c, with a harmonic mean of 11.5."]}, "run_times": {"this_property": ["r²SCAN single point with band energies, 3 runs (4 atoms, 800 k-points): from 12 s (bands at 114 k-points) to 38 s (bands at 320 k-points) on 4 vCPUs (AMD EPYC), summing to 71 s.", "BoltzTraP2, band interpolation and Boltzmann transport, 2 runs (4 atoms, 4 bands): 8 s (114 irreducible k-points) and 9 s (301 irreducible k-points) on 4 vCPUs (Intel Xeon).", "Together these used 5.9 vCPU-minutes."]}}